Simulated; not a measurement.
{"formula": "Sr8PtGa2", "space_group": "C2/m", "property": "relaxed structure and formation energy", "method": {"name": "r²SCAN+rVV10", "program": "our DFT code", "known_error": "On layered crystals in our tests, it missed measured formation enthalpies by 0.08 eV per atom and volumes by 1.9% on average. Its competing phases and elements may have used any of our builds. Put on one zero, their energies agreed within 0.13 meV per atom in nine of ten, but about one magnetic run in fifty ended in another state."}, "notes": ["A learned potential took the relaxation's first steps, and DFT finished it. No distortion of lower symmetry was looked for, except any that an order of spins or orbitals brings, so the crystal may be unstable against one.", "The values with spin–orbit coupling rest on a further run, with no atom moved and the spins started along c. All the others leave it out. In our tests on six compounds, our DFT code and VASP differed by 0.01 eV per atom on average in the coupling's effect on the formation energy.", "The hull is built from a list of measured and predicted phases of these elements, in the same method. Most of those were relaxed by a learned potential and then loosely by DFT, which in a few left the potential's cell as it was.", "In our tests the cohesive energies of 22 transition metals missed by 0.4 eV per atom on average, and a compound carries its elements' errors in proportion.", "The states at the Fermi level are averaged over about 0.1 eV.", "A label such as Sr1 counts that element's sites, in the structure's order.", "Our list of phases has no other structure of this formula, so none was compared.", "r²SCAN+rVV10 can give a metal moments that are too large, or that the real one lacks, and can choose the wrong order."], "caution": "Some of these results are doubtful; see the notes after them.", "structure": {"cell": {"a": 24.832, "b": 4.322, "c": 8.584, "beta": 90.24}, "sites": [["Sr", "4i", 0.1195, 0, 0.5099], ["Sr", "4i", 0.1198, 0, -0.0065], ["Sr", "4i", 0.2556, 0, 0.2512], ["Sr", "4i", 0.4894, 0, 0.7617], ["Pt", "2a", 0, 0, 0], ["Ga", "4i", 0.3434, 0, 0.7452]], "relaxed_in": "r²SCAN+rVV10", "before_relaxation": {"source": "a calculated one from the Alexandria database", "space_group": "C2/m", "cell": {"a": 24.629, "b": 4.346, "c": 8.745, "beta": 91.3}, "sites": [["Sr", "4i", 0.1134, 0, 0.5177], ["Sr", "4i", 0.1223, 0, 0.0044], ["Sr", "4i", 0.2579, 0, 0.2743], ["Sr", "4i", 0.4908, 0, 0.7648], ["Pt", "2a", 0, 0, 0], ["Ga", "4i", 0.3414, 0, 0.7245]]}}, "values": {"formation_energy_eV_per_atom": -0.326, "energy_above_hull_meV_per_atom": 66, "cohesive_energy_eV_per_atom": 2.85, "band_gap_eV": 0.0, "states_at_fermi_level_per_eV_per_atom": 0.53, "unenhanced_sommerfeld_coefficient_mJ_per_K2_per_mol_of_atoms": 1.25, "density_g_per_cm3": 3.73, "volume_Å3_per_atom": 41.87, "magnetic_order": "ferromagnetic", "kind_of_order_is_decided_in_this_method": false, "net_moment_μB_per_formula_unit": 0.88, "formation_energy_with_spin_orbit_eV_per_atom": -0.312, "band_gap_with_spin_orbit_eV": 0.0, "states_at_fermi_level_with_spin_orbit_per_eV_per_atom": 0.57, "dimensions_of_bonding": 2, "is_polar": false, "nearest_neighbours_Å": {"Sr–Pt": 2.98, "Sr–Ga": 3.21}, "neighbours": {"Sr1": "2 Ga at 3.21 Å (84° apart) and 4 Sr (1 at 4.05, 1 at 4.15 and 2 at 4.17 Å)", "Sr2": "1 Pt at 2.98 Å, 2 Ga at 3.24 Å and 4 Sr (1 at 4.02, 2 at 4.06 and 1 at 4.15 Å)", "Sr3": "2 Ga at 3.27 Å (83° apart) and 2 Sr at 4.02 and 4.05 Å", "Sr4": "2 Pt at 2.99 Å (93° apart), 1 Ga at 3.63 Å and 5 Sr (2 at 4.06, 1 at 4.12 and 2 at 4.17 Å)", "Pt": "6 Sr (2 at 2.98 and 4 at 2.99 Å) [octahedron, angles 86 to 94°]", "Ga": "7 Sr at 3.21 to 3.63 Å"}, "lowest_mixture_of_other_formulas": [{"formula": "Sr6Pt", "space_group": "Pnma", "share_of_atoms": 0.587, "formation_energy_eV_per_atom": -0.323, "structure_is_from": "Alexandria"}, {"formula": "Sr8Ga7", "space_group": "P2_13", "share_of_atoms": 0.39, "formation_energy_eV_per_atom": -0.483, "structure_is_from": "the Materials Project"}, {"formula": "Sr7Pt3", "space_group": "Pnma", "share_of_atoms": 0.024, "formation_energy_eV_per_atom": -0.628, "structure_is_from": "the Materials Project"}], "energy_above_that_mixture_meV_per_atom": 66}, "notes_on_the_results": {"notes": ["The strongest bonds, judged by their lengths, form layers, and the shortest contact between those is Sr–Sr at 4.30 Å.", "The formation energy is relative to fcc Sr (ferromagnetic in r²SCAN+rVV10, unlike the real metal; the moments lower that metal by about 8 meV per Sr atom), fcc Pt and α-Ga.", "The magnetic order is undecided, since the lowest states are too close to rank with confidence.", "The Sr–Sr contact of 4.30 Å isn't counted as a bond, but is at most 5% longer than the bonds in Sr metal, so the crystal's bonding may well be three-dimensional after all."]}, "run_times": {"relaxation_and_ground_state": ["The learned potential PET-MAD, first guess at the structure, which DFT may not use (11 atoms): 12 s on 4 vCPUs (Intel Xeon).", "Our DFT code, r²SCAN+rVV10 single point, 11 runs: from 8 s (11 atoms, 80 k-points, light settings) to 1.9 min (22 atoms, 40 k-points, spin-polarised, light settings) on 16 vCPUs (AMD EPYC), summing to 7.6 min.", "Our DFT code, r²SCAN+rVV10 relaxation, 5 runs (11 atoms): from 29 s (225 k-points, 5 steps) to 3.1 min (225 k-points, spin-polarised, 4 steps) on 16 vCPUs (AMD EPYC), summing to 6.7 min.", "Our DFT code, r²SCAN+rVV10 single point with band energies (11 atoms, 225 k-points, bands at 156 k-points, spin-polarised): 80 s on 16 vCPUs (AMD EPYC).", "Our DFT code, r²SCAN+rVV10 single point with density of states (11 atoms, 64 k-points, 512-point k-mesh for the density of states, spin-polarised): 38 s on 16 vCPUs (AMD EPYC).", "Our DFT code, r²SCAN+rVV10+SOC single point with density of states (11 atoms, 64 k-points, 512-point k-mesh for the density of states): 2.7 min on 16 vCPUs (AMD EPYC).", "Together these used 5.1 vCPU-hours."]}}